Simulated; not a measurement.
{"formula": "TaTe2", "space_group": "C2/m", "property": "one free layer's structure and bands, and the energy to peel it off the crystal", "method": {"name": "r²SCAN+rVV10", "program": "dft", "known_error": "In our tests its exfoliation energies lay within the wide scatter of measurements for three crystals and 35% under the one measurement for a fourth, and of gapless layers only graphene has been compared, whose work function it put 0.3 eV too low."}, "notes": ["The layer's values leave out spin–orbit coupling.", "The shortest contact between the crystal's layers is Te–Te.", "The layer was relaxed with about 14 Å of vacuum between its images, keeping its symmetry, and wasn't tested for distortions or unstable vibrations. Its cell is converged to about 0.3% by its stress, with any steps made between relaxations in fixed cells.", "The space group and the ground state are the bulk crystal's, as are the sizes of the errors in the later notes, though their warnings about the method hold for the layer too."], "values": {"exfoliation_energy_meV_per_Å2": 26.9, "exfoliation_energy_meV_per_atom": 106, "layer_band_gap_eV": 0.0, "layer_states_at_fermi_level_per_eV_per_atom": 0.53, "layer_work_function_eV": 4.91, "layer_magnetic_order": "none", "layer_thickness_between_outermost_nuclei_Å": 3.97, "layer_strain_when_freed_percent": {"least": -1.0, "greatest": -0.8}, "layer_spacing_in_the_crystal_Å": 6.78, "shortest_contact_between_layers_Å": 3.65}, "structure": {"free_layer": {"layer_group_in_its_standard_setting": "c2/m11", "cell": {"a": 3.625, "b": 9.765, "gamma": 100.7}, "columns": ["element", "x", "y", "height_Å"], "atoms": [["Ta", 0.3563, 0.7125, -0.038], ["Ta", 0.0, 0.0, 0.0], ["Ta", 0.6438, 0.2875, 0.038], ["Te", 0.8917, 0.7835, -1.986], ["Te", 0.551, 0.1019, -1.952], ["Te", 0.2235, 0.447, -1.486], ["Te", 0.7765, 0.553, 1.486], ["Te", 0.449, 0.8981, 1.952], ["Te", 0.1083, 0.2165, 1.986]], "relaxed_in": "r²SCAN+rVV10"}, "bulk_crystal": {"cell": {"a": 14.864, "b": 3.664, "c": 9.485, "beta": 111.48}, "sites": [["Ta", "2a", 0, 0, 0], ["Ta", "4i", 0.3612, 0, 0.71], ["Te", "4i", 0.0056, 0, 0.3061], ["Te", "4i", 0.2951, 0, 0.3807], ["Te", "4i", 0.3523, 0, 0.9854]], "relaxed_in": "r²SCAN+rVV10", "starting_structure": "a measured one from the Crystallography Open Database"}}, "ground_state": {"method": "r²SCAN+rVV10", "program": "dft", "energy_above_hull_meV_per_atom": 0, "magnetic_order": "none"}, "run_times": {"this_property": ["r²SCAN+rVV10 single point, 15 runs (9 atoms): from 11 s (90 k-points, cell with vacuum) to 2.6 min (90 k-points, spin-polarised, cell with vacuum) on 16 vCPUs (AMD EPYC), summing to 14 min.", "r²SCAN+rVV10 relaxation in a fixed cell, 5 runs (9 atoms, 90 k-points, cell with vacuum): from 44 s (4 steps) to 1.9 min (5 steps) on 16 vCPUs, summing to 6.9 min.", "r²SCAN+rVV10 single point with band energies (9 atoms, 90 k-points, bands at 123 k-points, cell with vacuum): 45 s on 16 vCPUs (Intel Xeon).", "Together these used 5.9 vCPU-hours."]}}